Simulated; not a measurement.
{"formula": "La2Pd6Si", "space_group": "P-3m1", "property": "Bader charges", "method": {"name": "r²SCAN, with Bader's analysis of the density", "program": "our DFT code", "known_error": "In our tests on over 100 crystals, our DFT code's and VASP's mean charges of an element differed by 0.01 e in the median, and by about 0.3 e at most, in perchlorates, where our DFT code's match a calculation with all the electrons."}, "notes": ["A Bader charge is not an oxidation state: in a salt it's usually smaller, and in an alloy it also counts how the atoms share the space.", "Our own script averages the atoms' charges, and gives any maximum of the density on a bond between two like atoms of a non-metal or metalloid to those atoms.", "Electrons between the atoms, as in an electride, count as an atom's unless the density has a maximum there."], "structure": {"cell": {"a": 5.77, "c": 5.839}, "sites": [["La", "2d", "1/3", "2/3", 0.1892], ["Pd", "6i", 0.169, 0.831, 0.6984], ["Si", "1a", 0, 0, 0]], "relaxed_in": "r²SCAN", "starting_structure": "a calculated one from the Alexandria database"}, "values": {"mean_charges_e": {"La": 1.58, "Pd": -0.63, "Si": 0.63}, "mean_basin_volumes_Å3": {"La": 19.7, "Pd": 19.4, "Si": 12.5}}, "ground_state": {"method": "r²SCAN", "program": "our DFT code", "energy_above_hull_meV_per_atom": 43, "magnetic_order": "none"}, "notes_on_the_results": {"notes": ["The remaining notes are on the crystal's structure and ground state.", "The crystal lies 43 meV per atom above another structure of this formula, one built by analogy with a form of La₂Pd₆Be, in space group R-3m."]}, "run_times": {"this_property": ["Our DFT code, r²SCAN single point with Bader charges (9 atoms, 675 k-points): 43 s on 4 vCPUs (Intel Xeon)."]}}